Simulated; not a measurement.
{"formula": "Na3Tl3MgCl8", "space_group": "R-3m", "property": "Bader charges", "method": {"name": "r²SCAN+rVV10, with Bader's analysis of the density", "program": "our DFT code", "known_error": "In our tests on over 100 crystals, our DFT code's and VASP's mean charges of an element differed by 0.01 e in the median, and by about 0.3 e at most, in perchlorates, where our DFT code's match a calculation with all the electrons."}, "notes": ["A Bader charge is not an oxidation state: in a salt it's usually smaller, and in an alloy it also counts how the atoms share the space.", "Our own script averages the atoms' charges, and gives any maximum of the density on a bond between two like atoms of a non-metal or metalloid to those atoms.", "The values leave out spin–orbit coupling.", "The remaining notes are on the crystal's structure and ground state.", "Without spin–orbit coupling, the gap in r²SCAN+rVV10 of a halide of Tl or Pb is typically about 10% too narrow.", "With spin–orbit coupling a gap in r²SCAN+rVV10 is usually too narrow, so it needn't be nearer the real one than the gap without."], "structure": {"cell": {"a": 7.976, "c": 22.165}, "sites": [["Na", "9d", 0.5, 0, 0.5], ["Tl", "9e", 0.5, 0, 0], ["Mg", "3b", 0, 0, 0.5], ["Cl", "6c", 0, 0, 0.2359], ["Cl", "18h", 0.152, 0.848, 0.5644]], "relaxed_in": "r²SCAN+rVV10", "starting_structure": "a calculated one from the Alexandria database"}, "values": {"mean_charges_e": {"Na": 0.88, "Tl": 0.73, "Mg": 1.74, "Cl": -0.82}, "mean_basin_volumes_Å3": {"Na": 9.2, "Tl": 31.0, "Mg": 5.6, "Cl": 32.7}}, "ground_state": {"method": "r²SCAN+rVV10", "program": "our DFT code", "energy_above_hull_meV_per_atom": 40, "magnetic_order": "none"}, "notes_on_the_results": {"notes": ["The basins leave out 5% of the cell, where the density is under 0.001 electrons per bohr³."]}, "run_times": {"this_property": ["Our DFT code, r²SCAN+rVV10 single point with Bader charges (15 atoms, 100 k-points): 47 s on 4 vCPUs (Intel Xeon)."]}}